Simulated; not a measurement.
{"formula": "Sr2MgGe2O7", "space_group": "P-42_1m", "property": "electric field gradients and quadrupole couplings", "method": {"name": "r²SCAN", "program": "dft", "known_error": "In our tests on 74 crystals, 83 quadrupole couplings of various elements lay typically 10% from the measured ones, and within 25% four times in five, though small ones can be far off."}, "notes": ["The gradients are for atoms at rest. Vzz is the tensor's principal value of largest size. A coupling is the size of eQVzz/h, for the isotope's tabulated quadrupole moment Q (Stone, IAEA, INDC(NDS)-0833, 2021). A site's number counts its element's sites in the structure's order.", "The remaining notes are on the crystal's structure and ground state.", "The gap in r²SCAN is typically 20 to 30% too narrow, by our tests."], "values": {"sites": {"Sr": {"Vzz_1e21_V_per_m2": -6.58, "asymmetry": 0.13, "isotope": "87Sr", "quadrupole_coupling_size_MHz": 48.5, "highest_NQR_line_MHz": 8.08}, "Mg": {"Vzz_1e21_V_per_m2": 0.8, "asymmetry": 0.0, "Vzz_axis": "along c", "isotope": "25Mg", "quadrupole_coupling_size_MHz": 3.83, "highest_NQR_line_MHz": 1.15}, "Ge": {"Vzz_1e21_V_per_m2": 9.51, "asymmetry": 0.68, "isotope": "73Ge", "quadrupole_coupling_size_MHz": 45.1, "highest_NQR_line_MHz": 7.23}, "O1": {"Vzz_1e21_V_per_m2": 8.54, "asymmetry": 0.57, "isotope": "17O", "quadrupole_coupling_size_MHz": 5.29, "highest_NQR_line_MHz": 1.5}, "O2": {"Vzz_1e21_V_per_m2": 9.6, "asymmetry": 0.03, "isotope": "17O", "quadrupole_coupling_size_MHz": 5.94, "highest_NQR_line_MHz": 1.78}, "O3": {"Vzz_1e21_V_per_m2": 8.48, "asymmetry": 0.09, "isotope": "17O", "quadrupole_coupling_size_MHz": 5.25, "highest_NQR_line_MHz": 1.57}}}, "structure": {"cell": {"a": 8.175, "c": 5.318}, "sites": [["Sr", "4e", 0.1652, 0.6652, 0.4917], ["Mg", "2a", 0, 0, 0], ["Ge", "4e", 0.3572, 0.8572, 0.0505], ["O", "2c", 0, 0.5, 0.8168], ["O", "4e", 0.3616, 0.8616, 0.7261], ["O", "8f", 0.0816, 0.1783, 0.7949]], "relaxed_in": "r²SCAN", "starting_structure": "a calculated one from the Materials Project"}, "ground_state": {"method": "r²SCAN", "program": "dft", "energy_above_hull_meV_per_atom": 0, "magnetic_order": "none"}, "run_times": {"this_property": ["r²SCAN single point with electric field gradients (24 atoms, 175 k-points): 44 s on 4 vCPUs (Intel Xeon)."]}}